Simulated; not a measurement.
{"defect": "S in place of Si", "passivant": "H", "place": "3.4 Å into the Si from interface 1, the (001) interface of Si₀.₇₅Ge₀.₂₅ under Si", "stack": "Si₀.₇₅Ge₀.₂₅ on Si(001)", "series": ["H beside an impurity on one Si site of Si (at Si145) in a stack of Si₀.₇₅Ge₀.₂₅ on Si(001), by the impurity"], "model": "The clean cell has 240 atoms and is 12.2 × 12.2 Å in the plane. It repeats 17 Å of Si₀.₇₅Ge₀.₂₅ and 16 Å of Si, with no vacuum. The cell is a coherent (001) superlattice of 17 Å of Si₀.₇₅Ge₀.₂₅ and 16 Å of Si, with Si's r²SCAN lattice constant in the plane (a = 5.444 Å). The Si₀.₇₅Ge₀.₂₅ is compressed by 0.9%. The alloy is quasi-random, with nearly its mean composition in each plane, and its band edges are those of a small cell that was chosen to match larger random ones'. It was built from the ideal lattices, and r²SCAN relaxed its atoms and, with the alloy ordered, its period.", "method": "Plane-wave PAW DFT in our DFT code, with waves that fade out about a cutoff of 510 eV and end at 561, the one k-point (¼, ¼, ¼) and 0.01 eV of Gaussian smearing. The meta-GGA r²SCAN and the screened hybrid HSE06 each relaxed all the atoms, at a fixed lattice. The learned potential PET-MAD, which knows no charge, relaxed 46 starts of the bare defect and 78 with the passivant, and proposed their forms. Rough neutral single points, and then the relaxed states' orbitals, suggested which charges could be stable with the Fermi level between about -0.3 and 1.1 eV on HSE06's scale below. No charge past ±4 was tried, nor past ±2 in a cell that differs from the clean one only by an O atom or an added H. r²SCAN relaxed the likeliest forms, and any that were built by rule, with the charge +2, +1 or 0 when bare and +1, 0 or −1 with the passivant. In each charge that the bare defect or the passivated one held, it also relaxed any new form among the lowest two that another learned potential found from those forms and 32 or more distortions. For the bare and the passivated defect that search had two rounds, whose starts and forms are counted together, repeats included. The second had more and other distortions, and handed up to twice as many forms to r²SCAN. HSE06 relaxed the lowest of them, and further starts. Each charge's lowest state was then solved again with a free spin and a search for lower electronic states. A charge counts only if it stays at the defect, and its periodic images are removed by this study's own solution of Komsa and Pasquarello's model for layered dielectrics. The single points are only of the charges that HSE06 holds. So small a cell can't show a shallow level. A layer's band edges are calculated apart, in the same functional on a k-mesh, and lined up by the potential at its inner atoms. They are the bulk material's, and lack a thin layer's confinement, though a monolayer's are those of the lone sheet. A crystal's have r²SCAN's shift from spin–orbit coupling, which nothing else has, and a glass's lie in the tails of its bands. No energy has vibrations or temperature.", "known_errors": "Against 10 measured activation energies of H₂'s reaction with dangling bonds and of the H's loss, with zero-point terms, HSE06 was 0.35 eV off on average (16% of their size). That missed our marks, but beat predicting no change between like cases. The others' mean misses were: HISS 0.36 eV (17%), r²SCAN 0.39 eV (18%). At the Si and Ge of a channel, its barriers counted from H₂ in the gas were on average 0.33 eV too low (21%), and its energies to free an H atom 0.48 eV too high (18%). Some of the measured barriers count from H₂ dissolved in the oxide, which could move that first error by 0.1 eV (6%) either way. Those are all in Si, SiGe, SiC or SiO₂, and no other material's, passivant's or step's energy was checked. r²SCAN's anharmonic X–H stretches were on average 2.6% from 12 measured ones, some of them on free surfaces. That failed our check, as it did no better between like cases than predicting no change. Against 10 measured levels of dangling bonds at Si and SiC under SiO₂, HSE06 was 0.58 eV off on average (28% of the gap). That failed our check, as it did no better between like cases than predicting no change. On Si its +1/0 levels were on average 0.31 eV too low (28%), and its 0/−1 levels 0.13 eV too high (12%). On SiC those of a C adatom over a second-layer C, which may not be the measured centre, were 2.01 eV too high (62%). Against 46 measured levels of main-group defects in bulk crystals, placed in the middle of such stacks' channels, HSE06 gave a value for 43, and was 0.13 eV off on average (7% of the gap). That missed our marks, but beat predicting no change between like cases. Against 24 measured levels of transition metals placed likewise, HSE06 was 0.18 eV off on average (13% of the gap). That passed our check. Against 7 measured valence offsets of heterojunctions, HSE06 was 0.12 eV off on average (23% of their size). That missed our marks, but beat predicting no change between like cases. HSE06's isotropic hyperfine couplings were a median of 22% from 9 measured ones. That missed our marks, but beat predicting no change between like cases. This stack's HSE06 barrier for holes from Si₀.₇₅Ge₀.₂₅ into Si, as a mean over its interfaces, is 0.04 eV (21%) over the median of 4 laboratories' measurements. A 4×4 k-mesh moved r²SCAN's formation energies of seven defects by up to 0.03 eV (about 1%) in a stack on Si that is 12 Å wide, and a Si vacancy's by 0.18 eV (about 5%) in one of 11 Å. The search for forms had one round unless the method says two, and it can miss a lower one, above all in a glass. After one round, a harder search put some charge over 0.1 eV lower in r²SCAN in 18 of 70 random defects, by 0.55 eV on average (19% of those formation energies) and up to 1.3. After two, a third round did so in 8 of 50 others, by 0.47 eV on average (23% of those formation energies) and up to 1.0. A state with fewer than two unpaired electrons had our DFT code's light search for lower electronic states, and its standard one lowered none of 180 such states. In 139 defects, VASP's r²SCAN levels on the same structures differed by 0.02 eV on average (0.8% of the first layer's HSE06 gap). In 73 cases drawn at random, a wider search from another seed found a passivated form over 0.1 eV lower in r²SCAN for 21, by up to 3.44 eV (74% of its binding energy). In 69 cases, VASP's r²SCAN binding energy on the same structures differed by 0.03 eV on average (0.5%).", "notes": ["The lone interstitial: In HSE06's charge +1 it brings the new bonds Si188–H241 and Si199–H241. In HSE06's charge −1 it brings the new bond Si199–H241.", "With the passivant: In HSE06's charge 0 the unpaired carrier is diffuse, with 46% of its spin near the defect and at most 11% on any atom, and the level +1/0 lies near or past a band edge. So that may be a shallow state which this small cell confines, and whose depth it can't give."], "conventions": "Edges, levels and orbitals count from each functional's own valence edge of Si₀.₇₅Ge₀.₂₅, where that layer comes nearest to the bare defect, though a lone interstitial inside that layer counts from the edge at its own place. A built-in field makes that edge vary with depth, which moves any energy that changes the charge. A binding energy is what it takes to remove the passivant, and a reaction energy is negative where passivation gives energy off. An energy at an edge or at mid-gap has the Fermi level there in Si₀.₇₅Ge₀.₂₅, and each defect in its lowest held charge. Atoms keep their numbers in the clean stack, added ones follow those, and z runs across the layers. Each near atom is at its periodic image nearest the defect, so a bond may cross the cell's edge. An IAO charge is an atom's charge in our DFT code's intrinsic atomic orbitals.", "band_edges_eV": {"HSE06": {"Si₀.₇₅Ge₀.₂₅": {"valence": 0.0, "conduction": 0.91}, "Si": {"valence": -0.26, "conduction": 0.86}}, "HISS": {"Si₀.₇₅Ge₀.₂₅": {"valence": 0.0, "conduction": 1.17}, "Si": {"valence": -0.28, "conduction": 1.12}}, "TASK": {"Si₀.₇₅Ge₀.₂₅": {"valence": 0.0, "conduction": 0.83}, "Si": {"valence": -0.25, "conduction": 0.75}}, "r²SCAN": {"Si₀.₇₅Ge₀.₂₅": {"valence": 0.0, "conduction": 0.57}, "Si": {"valence": -0.24, "conduction": 0.52}}, "G₀W₀ from HSE06, in the bulk crystal, on HSE06's scale, with no like correction to the defect's levels": {"known_error": "G₀W₀'s edges aren't shown to be better than the hybrids'. It has no vertex terms or vibrations, its gap of Si is 1.41 eV, or 26% over the 1.12 measured at room temperature, and a start from r²SCAN made seven crystals' gaps 6 to 15% narrower.", "Si₀.₇₅Ge₀.₂₅": {"valence": -0.55, "conduction": 0.62}, "Si": {"valence": -0.81, "conduction": 0.6}}}, "binding_energy_eV": {"against a free H atom": {"with both in charge +1": {"HSE06": 2.54, "HISS": 2.64, "r²SCAN": 2.51}, "with both in charge 0": {"HSE06": 2.43, "HISS": 2.62, "r²SCAN": 2.4}, "at the valence edge": {"HSE06": 2.31, "HISS": 2.27, "r²SCAN": 2.51}, "at mid-gap": {"HSE06": 2.54, "HISS": 2.64, "r²SCAN": 2.51}, "at the conduction edge": {"HSE06": 2.43, "HISS": 2.62, "r²SCAN": 2.4}}, "against interstitial H, as found at one place 6.8 Å into the Si": {"at the valence edge, where HSE06 gives that the charge +1": {"HSE06": 1.18, "r²SCAN": 1.5}, "at mid-gap, where HSE06 gives that the charge +1": {"HSE06": 1.87, "r²SCAN": 1.78}, "at the conduction edge, where HSE06 gives that the charge −1": {"HSE06": 1.41, "r²SCAN": 1.42}}}, "reaction_energy_at_mid-gap_eV": {"exchanging atoms with H₂ molecules": {"HSE06": -0.28, "HISS": -0.37, "r²SCAN": -0.18}}, "effect on the gap of Si₀.₇₅Ge₀.₂₅": {"bare, it has a deep level in the gap; with the passivant, it has a level in the gap that may be shallow, as in HSE06 its carrier is diffuse": ["HSE06", "HISS", "TASK", "r²SCAN"]}, "lowest_held_charges_as_the_Fermi_level_rises_through_that_gap": {"bare": {"HSE06": ["+2", "+1", "0"], "HISS": ["+2", "+1", "0"], "TASK": ["+2", "+1", "0"], "r²SCAN": ["+1", "0"]}, "passivated": {"HSE06": ["+1", "0"], "HISS": ["+1", "0"], "TASK": ["+1", "0"], "r²SCAN": ["+1", "0"]}}, "charge_transition_levels_eV": {"bare": {"+2/+1": {"HSE06": 0.24, "HISS": 0.37, "TASK": 0.04, "r²SCAN": -0.02}, "+1/0": {"HSE06": 0.66, "HISS": 1.02, "TASK": 0.59, "r²SCAN": 0.34}}, "passivated": {"+1/0": {"HSE06": 0.77, "HISS": 1.04, "TASK": 0.65, "r²SCAN": 0.46}}}, "agreement_of_the_functionals": {"spread_of_the_binding_energy_at_mid-gap": "0.13 eV, or 5% of HSE06's binding energy", "all_give_the_reaction_with_the_elements_one_sign": true}, "bare_at_mid-gap_in_HSE06": [{"charge": "+1", "net_spin_moment_mu_B": 1, "atoms": [{"atom": "S241", "bonds_angstrom": {"Si160": 2.327, "Si135": 2.329, "Si155": 2.33}, "bond_angles_degrees": [112.3, 112.3, 112.4], "iao_charge": -0.15}, {"atom": "Si140", "bonds_angstrom": {"Si130": 2.311, "Si150": 2.311, "Si125": 2.318}, "bond_angles_degrees": [114.1, 115.1, 116.0], "iao_charge": -0.04, "iao_charge_in_the_clean_stack": 0.0}], "new_bonds_angstrom": {"Si135–S241": 2.33, "Si155–S241": 2.33, "Si160–S241": 2.33}, "largest_move_of_a_host_atom_angstrom": {"within 5 Å": 0.32, "beyond": 0.05}, "hirshfeld_spins": {"Si140": 0.38, "S241": 0.08}, "hyperfine_couplings_MHz": [{"atom": "Si140", "isotope": "Si-29", "isotropic": -173.2, "principal_values": [-283.4, -118.2, -118.1]}, {"atom": "S241", "isotope": "S-33", "isotropic": 168.6, "principal_values": [166.4, 166.5, 173.0]}, {"atom": "Si112", "isotope": "Si-29", "isotropic": -30.8, "principal_values": [-35.8, -29.0, -27.6]}, {"atom": "Si130", "isotope": "Si-29", "isotropic": 15.7, "principal_values": [15.0, 15.7, 16.5]}], "localised_orbitals": [{"eV": -0.01, "spin": "up", "filling": 1.0, "share_on_the_near_atoms": 0.63, "largest_shares": {"Si140": 0.33, "S241": 0.08}}], "included_correction_for_periodic_images_eV": 0.06}], "passivated_in_HSE06": [{"charge": "+1", "net_spin_moment_mu_B": 0, "atoms": [{"atom": "S241", "bonds_angstrom": {"Si140": 2.285, "Si135": 2.287, "Si160": 2.289}, "bond_angles_degrees": [119.7, 119.9, 120.3], "iao_charge": -0.2}, {"atom": "H242", "bonds_angstrom": {"Si155": 1.468}, "iao_charge": -0.1}], "new_bonds_angstrom": {"Si135–S241": 2.29, "Si140–S241": 2.28, "Si155–H242": 1.47, "Si160–S241": 2.29}, "largest_move_of_a_host_atom_angstrom": {"within 5 Å": 0.33, "beyond": 0.09}, "included_correction_for_periodic_images_eV": 0.06, "near_atoms_angstrom": {"H242": [-0.29, 0.81, 0.64], "S241": [0.29, -0.85, -0.64], "Si160": [0.69, -2.06, 1.26], "Si135": [-1.81, -0.82, -1.55], "Si140": [1.96, 0.43, -1.55], "Si155": [-0.66, 1.96, 1.48], "Si147": [-3.58, -1.29, -0.05], "Si128": [-2.36, 1.12, -2.79], "Si150": [3.66, 1.09, -0.05], "Si125": [1.21, 2.31, -2.79], "Si148": [-1.23, 3.62, -0.05], "Si165": [1.26, 2.42, 2.72], "Si168": [-2.46, 1.18, 2.73], "Si149": [1.3, -3.86, -0.1], "Si124": [-1.21, -2.65, -2.88], "Si130": [2.58, -1.39, -2.87], "Si139": [-0.57, -4.4, -1.44], "Ge120": [0.68, -1.98, -4.19], "Si132": [3.13, -3.18, -1.44]}}, {"charge": "0", "net_spin_moment_mu_B": 1, "atoms": [{"atom": "S241", "bonds_angstrom": {"Si140": 2.299, "Si135": 2.313, "Si160": 2.333}, "bond_angles_degrees": [119.7, 120.0, 120.4], "iao_charge": -0.26}, {"atom": "H242", "bonds_angstrom": {"Si155": 1.47}, "iao_charge": -0.09}], "new_bonds_angstrom": {"Si135–S241": 2.31, "Si140–S241": 2.3, "Si155–H242": 1.47, "Si160–S241": 2.33}, "largest_move_of_a_host_atom_angstrom": {"within 5 Å": 0.32, "beyond": 0.08}, "hirshfeld_spins": {"Si160": 0.11, "Si135": 0.09, "Si140": 0.08, "S241": 0.05}, "hyperfine_couplings_MHz": [{"atom": "S241", "isotope": "S-33", "isotropic": 195.8, "principal_values": [192.2, 194.0, 201.3]}, {"atom": "Si160", "isotope": "Si-29", "isotropic": -65.9, "principal_values": [-94.0, -52.0, -51.8]}, {"atom": "Si135", "isotope": "Si-29", "isotropic": -40.7, "principal_values": [-64.7, -28.8, -28.4]}, {"atom": "Si140", "isotope": "Si-29", "isotropic": -27.6, "principal_values": [-47.5, -18.0, -17.5]}], "included_correction_for_periodic_images_eV": 0.0}], "hydrogen's_vibrations_in_r²SCAN": {"charge": "+1", "stretches_with_only_that_bond's_atoms_moving_per_cm": [{"bond": "Si155–H242", "length_angstrom": 1.467, "with_H": {"harmonic": 2285, "anharmonic_fundamental": 2201}, "with_D": {"harmonic": 1644, "anharmonic_fundamental": 1601}}], "harmonic_modes_of_its_H_with_all_other_atoms_held_per_cm": [538, 541, 2255], "their_zero_point_energy_eV": {"H": 0.207, "D": 0.146}}, "higher_forms_with_the_passivant": {"charge +1": {"r²SCAN": [{"eV_higher": 0.82, "net_spin_moment_mu_B": 0, "new_bonds_angstrom": {"Si135–Si160": 2.42, "Si140–H242": 1.49, "Si149–S241": 2.29, "Si155–Si160": 2.43, "Si160–S241": 2.22, "Si170–S241": 2.29}, "broken_bonds_angstrom": {"Si149–Si160": 3.74, "Si160–Si170": 3.72}}, {"eV_higher": 1.5, "net_spin_moment_mu_B": 0, "new_bonds_angstrom": {"Si140–S241": 2.38, "Si155–S241": 2.38, "Si160–S241": 2.38, "S241–H242": 1.49}}]}, "charge 0": {"r²SCAN": [{"eV_higher": 1.25, "net_spin_moment_mu_B": 1, "new_bonds_angstrom": {"Si140–S241": 2.42, "Si155–S241": 2.41, "Si160–S241": 2.41, "S241–H242": 1.46}}]}}, "charges_tried_and_not_held_with_the_passivant": {"HSE06": {"−1": "an electron lay in the stack's own empty states, wholly or in part"}}, "run_times": ["r²SCAN relaxation in our DFT code, 22 runs (240 to 241 atoms): 38 to 310 s each on 16 vCPUs (AMD EPYC, Intel Xeon).", "search of the defect's forms with the learned potential PET-MAD, 6 runs (240 to 241 atoms): 189 to 486 s each on 16 vCPUs (AMD EPYC).", "r²SCAN single point with a search for lower states in our DFT code, 4 runs (240 to 241 atoms): 111 to 173 s each on 16 vCPUs (AMD EPYC).", "r²SCAN rough single points on the proposed forms in our DFT code, 13 runs (240 to 241 atoms): 48 to 163 s each on 16 vCPUs (AMD EPYC, AMD EPYC 9755, Intel Xeon 6975P-C).", "r²SCAN relaxation in our DFT code, 35 runs (240 to 241 atoms): 10 to 21 s each on one H100.", "relaxations with a learned potential, and not DFT, 16 runs (240 to 241 atoms): 3 to 17 s each on one shared H100.", "r²SCAN single point with a search for lower states in our DFT code, 5 runs (240 to 241 atoms): 12 to 16 s each on one H100.", "HSE06 relaxation in our DFT code (240 atoms): 15 s on one H200.", "HSE06 single point with a search for lower states in our DFT code, 4 runs (240 to 241 atoms): 35 to 42 s each on one H200.", "HSE06 relaxation in our DFT code, 9 runs (240 to 241 atoms): 16 to 34 s each on one H100.", "HSE06 single point with a search for lower states in our DFT code, 5 runs (240 to 241 atoms): 38 to 49 s each on one H100.", "HISS single point with a search for lower states in our DFT code, 5 runs (240 to 241 atoms): 50 to 59 s each on one H100.", "HISS single point with a search for lower states in our DFT code (240 atoms): 59 s on one H200.", "TASK single point with a search for lower states in our DFT code, 5 runs (240 to 241 atoms): 12 to 16 s each on one H100.", "TASK single point with a search for lower states in our DFT code (240 atoms): 140 s on 16 vCPUs (AMD EPYC).", "r²SCAN displacements of hydrogen in our DFT code (241 atoms): 901 s on 16 vCPUs (AMD EPYC 9755).", "HSE06 relaxation in our DFT code, 2 runs (241 atoms): 200 to 261 s each on 16 vCPUs (AMD EPYC).", "HSE06 relaxation in our DFT code, 2 runs (241 atoms): 373 to 400 s each on 32 vCPUs (AMD EPYC)."]}